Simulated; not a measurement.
{"formula": "MgO", "space_group": "Fm-3m", "property": "point defect", "of": {"defect": "O vacancy"}, "method": {"name": "HSE06 supercell at one k-point, with the atoms relaxed from where r²SCAN left them after a search in PBEsol, and corrected for its size, with r²SCAN's changes of energy in a larger supercell of 160 atoms", "program": "VASP 6.6.1, with our DFT code for the band gap and the permittivities, and pydefect 0.10.1 for the correction", "known_error": "Seven anion vacancies' levels were 0.5 eV from measured ones on average; those tests had no larger supercell and no relaxation in the hybrid."}, "notes": ["Charges from +2 to 0 were calculated, in a supercell of 78 atoms whose images lie 9.9 Å apart. There, at one mean-value k-point, away from Γ, VASP relaxed five defect structures with PBEsol, and then, with r²SCAN, the best at each charge that the defect held. A relaxation stops, often at its first step in the second functional, once it is predicted to gain under 4 meV more in the first or 8 meV in the second, and that gain is counted. One that runs out of steps may have up to 50 meV left. The size correction (after Kumagai and Oba) uses a static permittivity of 9.8.", "The remaining notes are on the crystal's structure and ground state.", "The gap in r²SCAN is typically 20 to 30% too narrow, by our tests."], "caution": "Some of these results are doubtful; see the notes after them.", "values": {"host_band_gap_eV": 6.54, "stable_charges": [2, 1, 0], "further_charges_may_be_stable": true, "transition_levels": [{"charges": "+2/+1", "above_valence_band_eV": 2.52, "below_conduction_band_eV": 4.02}, {"charges": "+1/0", "above_valence_band_eV": 3.77, "below_conduction_band_eV": 2.77}], "capture_of_a_carrier": {"charge_before": 0, "captures": "hole", "zero_phonon_line_eV": 3.77, "relaxation_energy_eV": 1.23, "mean_phonon_energy_meV": 69, "huang_rhys_factor": 17.9, "classical_barrier_to_nonradiative_capture_eV": 1.31, "emission_peak_if_radiative_eV": 2.54, "emission_width_at_300_K_eV": 0.73}}, "structure": {"cell": {"a": 4.204}, "sites": [["Mg", "4a", 0, 0, 0], ["O", "4b", 0.5, 0.5, 0.5]], "relaxed_in": "r²SCAN", "starting_structure": "a measured one from the Crystallography Open Database"}, "ground_state": {"method": "r²SCAN", "program": "our DFT code", "energy_above_hull_meV_per_atom": 0, "magnetic_order": "none"}, "notes_on_the_results": {"notes": ["VASP then relaxed the perfect cell and three of the defect's structures in HSE06, on the same lattice. The perfect cell's atoms hardly moved. The valence-band top is the perfect cell's highest level, moved by r²SCAN's step from its k-point to the true top, and the gap of 6.5 eV is HSE06's by our DFT code.", "With r²SCAN, VASP also relaxed the states that are stable or nearly so in a larger supercell, of 160 atoms whose images lie 12.6 Å apart, and corrected them likewise. That changed their energies by +0.03 eV at +2, +0.01 eV at +1 and +0.01 eV at 0. HSE06 wasn't run in that cell, and its energies at those charges are given the same changes.", "As the Fermi level rises through the gap, the defect's charge goes from +2 to +1, then 0. (+2/+1) lies 2.52 eV above the valence-band top and 4.02 eV below the conduction-band bottom. (+1/0) lies 3.77 eV above the valence-band top and 2.77 eV below the conduction-band bottom. No negative state was found to be stable in the gap.", "Counting from the valence-band top, the study from r²SCAN's energies, in the same gap, has (+2/+1) at 2.58 eV; (+1/0) at 3.92 eV.", "At a charge of +2, its 6 nearest Mg (at first 2.10 Å away) move about 0.2 Å outwards. At a charge of +1, with one unpaired electron, its 6 nearest Mg (at first 2.10 Å away) move about 0.1 Å outwards. At a charge of 0, its 6 nearest Mg (at first 2.10 Å away) move by under 0.05 Å on average.", "The defect's own relaxation in HSE06 gained 0.00 eV at +2, 0.00 eV at +1 and 0.00 eV at 0.", "At a charge of 0 the defect can capture a hole from the valence-band top, which frees 3.77 eV. The atoms then move, by 1.3 amu^½ Å in mass-weighted distance, and give 1.23 eV to phonons, so the emission peaks at 2.54 eV. Of that relaxation, 0.51 eV is the correction for the cell's size, mostly for the ions' polarisation beyond it. The motion and its forces are only those within the cell. By the forces that set off that motion, the phonons' mean energy is 69 meV, and so the Huang–Rhys factor is 18. That makes the band 0.68 eV wide at half its height in the cold, and 0.73 eV at 300 K. The two states' parabolas cross 1.3 eV up, which is the classical barrier to capture without light. Any error in HSE06's gap passes into these energies. Stiff modes rule the phonons' mean energy, so the Huang–Rhys factor is a lower bound. In our one test, HSE06 put the emission of C in GaN 0.6 eV too low.", "No run was made at a negative charge, since the search stops where PBEsol shows no level of the defect's own for more electrons, so such a state isn't ruled out.", "HSE06 often makes so wide a gap too narrow, by a few tenths of an eV or, in the widest, by over 2 eV, so levels may lie further from one edge or both than is given, and one just inside the true gap may be missed.", "The remaining notes are on the crystal's structure and ground state.", "Learned potentials relaxed some other structures of this formula and put them higher, and DFT didn't calculate them, so one may still be lower."]}, "run_times": {"this_property": ["Our DFT code, r²SCAN single point (2 atoms, 8×8×8 k-mesh): 4 s on 4 vCPUs (Intel Xeon).", "Our DFT code, HSE06 single point (2 atoms, 7×7×7 k-mesh): 2 s on 16 vCPUs (Intel Xeon).", "Our DFT code, r²SCAN single point with band energies (2 atoms, 10×10×10 k-mesh, bands at 4 k-points): 6 s on 4 vCPUs (Intel Xeon).", "Our DFT code, r²SCAN DFPT Γ-point phonons, permittivity and Born charges with their ground state (2 atoms, 8×8×8 k-mesh, 8×8×8 k-mesh for the density and further k-points of its own for the field's response): 7 s on 4 vCPUs (Intel Xeon).", "pydefect, finite-size charge corrections, 11 runs: 2 to 3 s each on 4 vCPUs (AMD EPYC), summing to 27 s.", "Its runs, timed or not, include those on the perfect crystal, and the semilocal search for the defect's structures."]}}